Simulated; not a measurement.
{"formula": "K2Tb2ZrS6", "space_group": "C2/m", "property": "effective masses", "method": {"name": "r²SCAN+rVV10 without spin–orbit coupling or phonons, as the bare bands' conductivity masses, averaged over each edge's carriers at 300 K", "program": "Our DFT code and BoltzTraP2 26.3.1", "known_error": "We have no test with 4f electrons in the core, and in our tests against HSE06 with spin–orbit coupling, r²SCAN's mean masses were 8% off for the electrons of 12 semiconductors and 13% off for the holes of nine, which were mostly too light."}, "notes": ["A carrier's mass is the harmonic mean over directions.", "The distance to the next band is the least at one k-point, among the states within 0.1 eV of the edge.", "Real 4f levels, which are left out, can lie within the gap, and then take the place of a band edge.", "Coordinates of k are in the reciprocal axes of the conventional cell.", "The remaining notes are on the crystal's structure and ground state.", "Tb is calculated as trivalent, with its 4f electrons held in the core, so their moment and levels are left out. Its PAW file is pslibrary's, regenerated with an added f projector that was set by agreement with VASP.", "The gap in r²SCAN+rVV10 is usually too narrow, but the 4f levels that are left out, above all Pr's and Tb's, can really lie inside a wide gap, and make the real one narrower still."], "structure": {"cell": {"a": 6.803, "b": 11.691, "c": 7.74, "beta": 107.39}, "sites": [["K", "4g", 0, 0.1704, 0], ["Tb", "4h", 0, 0.3337, 0.5], ["Zr", "2c", 0, 0, 0.5], ["S", "4i", 0.2472, 0, 0.3026], ["S", "8j", 0.2259, 0.1585, 0.6984]], "relaxed_in": "r²SCAN+rVV10", "starting_structure": "a calculated one from the Alexandria database"}, "values": {"electron_mass_mₑ": 0.75, "electron_masses_by_direction_mₑ": {"along b": 0.48, "at 3° from the normal to the bc plane": 0.79, "at 3° from c": 1.6}, "electron_density_of_states_mass_mₑ": 1.1, "effective_density_of_conduction_states_at_300_K_per_cm3": 3e+19, "conduction_bottom_at": "zone-boundary point k = (0, 1, 0)", "distance_to_the_next_conduction_band_eV": 0.33, "hole_mass_mₑ": 0.84, "hole_masses_by_direction_mₑ": {"along b": 0.55, "along a": 0.6, "normal to the ab plane": 13}, "hole_density_of_states_mass_mₑ": 1.7, "effective_density_of_valence_states_at_300_K_per_cm3": 5.7e+19, "valence_top_at": "Γ", "distance_to_the_next_valence_band_eV": 0.0}, "ground_state": {"method": "r²SCAN+rVV10", "program": "our DFT code", "energy_above_hull_meV_per_atom": 0, "magnetic_order_without_4f_moments": "none"}, "run_times": {"this_property": ["Our DFT code, r²SCAN+rVV10 single point with band energies, 6 runs (11 atoms, 32 k-points): from 10 s (bands at 55 k-points) to 18 s (bands at 320 k-points) on 16 vCPUs (Intel Xeon), summing to 74 s.", "BoltzTraP2, band interpolation and Boltzmann transport (11 atoms, 6 bands, 667 irreducible k-points): 27 s on 4 vCPUs (Intel Xeon).", "Together these used 22 vCPU-minutes."]}}